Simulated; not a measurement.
{"formula": "Rb2InNpO6", "space_group": "Fm-3m", "property": "spin–orbit splittings at the band edges", "method": {"name": "r²SCAN with spin–orbit coupling", "program": "dft", "known_error": "In our tests on 11 semiconductors with no atom heavier than tellurium, r²SCAN's split-off energies were typically 5% under the measured ones (in Carrier and Wei, arXiv:cond-mat/0403409), while its gaps are usually too narrow, and its spin splittings have had only one test against measurement (Sakano et al., arXiv:1205.3005)."}, "notes": ["The bands, and so the gap, were made self-consistent with spin–orbit coupling, with no atom moved.", "The crystal has an inversion, which with time reversal keeps every level twofold, so no band's spins are split.", "The remaining notes are on the crystal's structure and ground state.", "Where empty 5f levels set the gap, that in r²SCAN can be far narrower than a hybrid functional's, and we haven't tested it against measurement.", "With spin–orbit coupling a gap in r²SCAN is usually too narrow, so it needn't be nearer the real one than the gap without."], "values": {"r²SCAN_gap_without_the_coupling_eV": 1.18, "r²SCAN_gap_with_the_coupling_eV": 0.82, "valence_top_at": "L", "conduction_bottom_at": "X", "valence_spin_splitting_meV": 0, "valence_spin_splitting_coefficient_α_eV_Å": 0, "conduction_spin_splitting_meV": 0, "conduction_spin_splitting_coefficient_α_eV_Å": 0}, "structure": {"cell": {"a": 8.436}, "sites": [["Rb", "8c", 0.25, 0.25, 0.25], ["In", "4a", 0, 0, 0], ["Np", "4b", 0.5, 0.5, 0.5], ["O", "24e", 0.2602, 0, 0]], "relaxed_in": "r²SCAN", "starting_structure": "a calculated one from the Alexandria database"}, "ground_state": {"method": "r²SCAN", "program": "dft", "energy_above_hull_meV_per_atom": 62, "magnetic_order": "none"}, "notes_on_the_results": {"notes": ["Without the coupling, neither edge is a threefold level that lies clear of the other bands, so no split-off energy is given."]}, "run_times": {"this_property": ["r²SCAN+SOC single point with band energies (10 atoms, 4×4×4 k-mesh, with a search for the band edges over many further k-points): 26 s on 16 vCPUs (Intel Xeon)."]}}